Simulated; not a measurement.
{"formula": "Ag2Co3(P2O7)2", "space_group": "P-1", "property": "effective masses", "method": {"name": "r²SCAN+U without spin–orbit coupling or phonons, as the bare bands' conductivity masses, averaged over each edge's carriers at 300 K", "program": "The DFT code and BoltzTraP2 26.3.1"}, "notes": ["A carrier's mass is the harmonic mean over directions.", "The distance to the next band is the least at one k-point, among the states within 0.1 eV of the edge.", "The moments are held in their order, which a real crystal may have lost at 300 K. Another order, even of nearly the same energy, can halve or double a heavy mass.", "Values are capped at 50 mₑ. A heavier mass is only rough, and the interpolation's noise can make it far too light.", "These masses can depend strongly on the U, and with the same U two codes differed by a quarter in one of our tests. Real carriers in such a crystal may hop as small polarons, which are left out.", "Coordinates of k are in the reciprocal axes of the conventional cell.", "The remaining notes are on the crystal's structure and ground state.", "In our tests on oxides, the gap in r²SCAN with a U missed measured ones by 0.5 eV on average, and was about as often too wide as too narrow.", "r²SCAN+U can choose the wrong magnetic order, or give one to a crystal that really has none."], "caution": "Some of these results are doubtful; see the notes after them.", "structure": {"cell": {"a": 5.326, "b": 6.421, "c": 16.422, "alpha": 81.02, "beta": 81.14, "gamma": 72.78}, "sites": [["Ag", "2i", 0.1067, 0.2689, 0.4767], ["Ag", "2i", 0.4052, 0.7309, 0.6315], ["Co", "2i", 0.0263, 0.6393, 0.3011], ["Co", "2i", 0.2015, 0.2824, 0.0872], ["Co", "2i", 0.2336, 0.9581, 0.841], ["P", "2i", 0.1791, 0.1031, 0.2793], ["P", "2i", 0.2932, 0.7818, 0.0418], ["P", "2i", 0.3622, 0.4261, 0.8248], ["P", "2i", 0.4217, 0.761, 0.4138], ["O", "2i", 0.0175, 0.0239, 0.727], ["O", "2i", 0.0397, 0.3073, 0.3226], ["O", "2i", 0.1192, 0.9855, 0.0809], ["O", "2i", 0.1588, 0.6029, 0.0499], ["O", "2i", 0.1742, 0.6494, 0.8438], ["O", "2i", 0.2134, 0.2849, 0.7959], ["O", "2i", 0.2816, 0.3463, 0.593], ["O", "2i", 0.2605, 0.613, 0.3977], ["O", "2i", 0.3066, 0.8678, 0.4927], ["O", "2i", 0.351, 0.1411, 0.1988], ["O", "2i", 0.3957, 0.5519, 0.2317], ["O", "2i", 0.3957, 0.9577, 0.3383], ["O", "2i", 0.4098, 0.8417, 0.9531], ["O", "2i", 0.4427, 0.3009, 0.9131]], "relaxed_in": "r²SCAN+U (U = 2.3 eV on Co)", "starting_structure": "a measured one from the Crystallography Open Database"}, "values": {"electron_mass_mₑ": 0.86, "electron_masses_by_direction_mₑ": {"at 8° from [110]": 0.57, "at 20° from [1−10]": 0.62, "normal to the ab plane": 7.1}, "electron_density_of_states_mass_mₑ": 0.96, "effective_density_of_conduction_states_at_300_K_per_cm3": 2.4e+19, "conduction_bottom_at": "Γ", "distance_to_the_next_conduction_band_of_its_spin_eV": 0.73, "hole_mass_mₑ": 8.7, "hole_masses_by_direction_mₑ": {"at 19° from a": 3.9, "at 20° from the normal to the ac plane": 11, "normal to the ab plane": "over 50"}, "hole_density_of_states_mass_mₑ": 5.9, "effective_density_of_valence_states_at_300_K_per_cm3": 3.6e+20, "valence_top_at": "zone-boundary point k = (0.5, 0, 0.5)", "distance_to_the_next_valence_band_of_its_spin_eV": 0.1}, "ground_state": {"method": "r²SCAN+U", "program": "dft", "energy_above_hull_meV_per_atom": 0, "magnetic_order": "antiferromagnetic", "kind_of_order_is_decided_in_this_method": false}, "notes_on_the_results": {"notes": ["Holes, whose edge lies at the zone-boundary point k = (0.5, 0, 0.5): 3.88 mₑ at 19° from a, 11.3 at 20° from the normal to the ac plane and 2600 normal to the ab plane, with a harmonic mean of 8.65. Their density-of-states mass, with all bands and valleys, is 5.88 mₑ. At the edge's own wavevector, the next band of its spin lies 0.22 eV lower. Among the states within 0.1 eV of the edge, that vertical distance falls to about 0.10 eV.", "The remaining notes are on the crystal's structure and ground state.", "The magnetic order is undecided, since the lowest states are too close to rank with confidence."], "on_the_method": {"known_error": "We have no test on magnets or on bands as narrow as its holes', whose masses depend strongly on the functional and the U, and whose real carriers often hop as small polarons."}}, "run_times": {"this_property": ["r²SCAN+U single point with band energies, 7 runs (46 atoms, 80 k-points, spin-polarised): from 3.0 min (bands at 62 k-points) to 8.0 min (bands at 202 k-points) on 16 vCPUs (AMD EPYC), summing to 40 min.", "BoltzTraP2, band interpolation and Boltzmann transport (46 atoms, 20 bands, 468 irreducible k-points): 18 s on 4 vCPUs (AMD EPYC).", "Together these used 11 vCPU-hours."]}}